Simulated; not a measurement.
{"formula": "La2PdZrS5", "space_group": "Cmc2_1", "property": "plasma frequency and Fermi velocity", "method": {"name": "r²SCAN", "program": "The DFT code and BoltzTraP2 26.3.1", "known_error": "In our tests on 28 metals, its plasma frequencies missed the measured ones by 13% in the median and were mostly too high, most of all in the magnets Fe and FeSn, at 1.7 and 2.6 times the measured."}, "notes": ["BoltzTraP2 interpolated the bands from 4626 irreducible k-points. The sums over the Fermi surface are at 300 K, without spin–orbit coupling. The plasma frequency is Drude's, unscreened. All electrons are taken to have one mean free path λ, which isn't calculated. Correlations that make electrons heavier are left out."], "caution": "Some of these results are doubtful; see the notes after them.", "structure": {"cell": {"a": 3.912, "b": 16.818, "c": 11.82}, "sites": [["La", "4a", 0, 0.1119, 0], ["La", "4a", 0, 0.1231, 0.3749], ["Pd", "4a", 0, 0.428, 0.2531], ["Zr", "4a", 0, 0.1871, 0.6805], ["S", "4a", 0, 0.0443, 0.6354], ["S", "4a", 0, 0.2912, 0.0282], ["S", "4a", 0, 0.2993, 0.3331], ["S", "4a", 0, 0.349, 0.6839], ["S", "4a", 0, 0.4959, 0.9239]], "relaxed_in": "r²SCAN", "starting_structure": "a calculated one from the Alexandria database"}, "values": {"plasma_frequency_eV": 0.52, "rms_fermi_velocity_1e5_m_per_s": 1.97, "resistivity_times_mean_free_path_1e-16_ohm_m2": 380, "lowest_plasma_frequency_eV": 0.34, "highest_plasma_frequency_eV": 0.67, "resistivity_times_mean_free_path_along_best_axis_1e-16_ohm_m2": 243, "resistivity_times_mean_free_path_along_worst_axis_1e-16_ohm_m2": 767}, "ground_state": {"method": "r²SCAN", "program": "dft", "energy_above_hull_meV_per_atom": 72, "magnetic_order": "none"}, "notes_on_the_results": {"notes": ["The plasma frequency is 0.67 eV along a, 0.50 along c and 0.34 along b, with a root mean square of 0.52. On their own k-mesh, these sums have 0.058 states per eV and atom at the Fermi level.", "The resistivity times λ is 243 × 10⁻¹⁶ Ω m² along a, 404 along c and 767 along b, with a harmonic mean of 380.", "In this method it has few carriers, whose number rests on a slight overlap of the bands, so these figures are only rough.", "The remaining notes are on the crystal's structure and ground state.", "The ground state's bands, in r²SCAN, touch or overlap only slightly, and that functional can close a real gap."]}, "run_times": {"this_property": ["r²SCAN single point with band energies, 16 runs (18 atoms, 120 k-points): from 24 s (bands at 48 k-points) to 2.5 min (bands at 925 k-points) on 16 vCPUs, summing to 22 min.", "BoltzTraP2, band interpolation and Boltzmann transport, 5 runs (18 atoms, 4 bands): from 2 s (48 irreducible k-points) to 14 s (1,746 irreducible k-points) on 4 vCPUs, summing to 25 s.", "BoltzTraP2, band interpolation and Boltzmann transport (18 atoms, 4 bands, 4,626 irreducible k-points): 99 s on 32 vCPUs (AMD EPYC).", "Together these used 6.7 vCPU-hours."]}}